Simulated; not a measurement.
{"formula": "TaVO5", "space_group": "P2_1/c", "property": "band gap under pressure", "method": {"name": "r²SCAN, from cells of slightly less and more volume with the shape and atoms relaxed, at 0 K", "program": "dft", "known_error": "In our tests of r²SCAN on nine mostly stiff crystals without moments, the gap's dE/d ln V was on average 1.0 eV from the measured one and its dE/dP 7 meV per GPa, though a soft crystal's error per GPa can be many times that."}, "notes": ["The slopes leave out spin–orbit coupling, which can change them.", "The remaining notes are on the crystal's structure and ground state.", "In our tests on thirteen oxides of pentavalent V, the gap in r²SCAN was from 13% narrower than the measured one to 30% wider, and more often wider."], "caution": "Some of these results are doubtful; see the notes after them.", "values": {"gap_slope_with_pressure_meV_per_GPa": null, "gap_slope_with_log_volume_eV": null, "least_direct_gap_slope_with_log_volume_eV": null, "hydrostatic_bulk_modulus_GPa": null}, "structure": {"cell": {"a": 13.778, "b": 5.53, "c": 13.901, "beta": 120.34}, "sites": [["Ta", "4e", 0.0587, 0.2472, 0.3578], ["Ta", "4e", 0.4413, 0.7486, 0.7991], ["V", "4e", 0.1544, 0.7406, 0.562], ["V", "4e", 0.3457, 0.2424, 0.9076], ["O", "4e", 0.0054, 0.5197, 0.2604], ["O", "4e", 0.0768, 0.7452, 0.1268], ["O", "4e", 0.1194, 0.5251, 0.9724], ["O", "4e", 0.128, 0.0237, 0.9925], ["O", "4e", 0.2045, 0.248, 0.3654], ["O", "4e", 0.2953, 0.7425, 0.1611], ["O", "4e", 0.3749, 0.522, 0.3669], ["O", "4e", 0.378, 0.0234, 0.3509], ["O", "4e", 0.423, 0.2371, 0.5499], ["O", "4e", 0.4971, 0.0192, 0.757]], "relaxed_in": "r²SCAN", "starting_structure": "a calculated one from the Materials Project"}, "ground_state": {"method": "r²SCAN", "program": "dft", "energy_above_hull_meV_per_atom": 0, "band_gap_eV": 2.62, "band_gap_with_spin_orbit_eV": 2.61, "magnetic_order": "none"}, "notes_on_the_results": {"notes": ["Under pressure the structure rearranges, with atoms moving by up to 0.19 Å, so the numbers that follow may be far off, and don't count as results. With 2% less and more volume (steps of 0.02 in ln V), and the shape and atoms relaxed, the pressure changes by +0.66 and −1.62 GPa, which is a bulk modulus of 57.2 GPa. Each 1% of volume changes a by 0.21%, b by 0.40% and c by 0.44%, and the angles too. The r²SCAN gap changes by +117 meV when squeezed and by −73 meV when stretched. Those make no single slope. The squeezed side alone gives a dE/d ln V of −5.85 eV and the stretched side −3.65, and neither counts as a result. The least direct gap changes by +117 meV when squeezed and by −73 meV when stretched. Those make no single slope. The squeezed side alone gives a dE/d ln V of −5.85 eV and the stretched side −3.65, and neither counts as a result.", "Its elastic constants didn't settle whether the structure is mechanically stable, and these results are for it with its symmetry kept."]}, "run_times": {"this_property": ["r²SCAN relaxation in a fixed cell, 9 runs (56 atoms, 40 k-points): from 34 s (1 step) to 2.8 min (9 steps) on 16 vCPUs (AMD EPYC), summing to 18 min.", "r²SCAN single point with band energies, 3 runs (56 atoms, bands at 25 k-points): from 28 s to 30 s (both of those: 12 k-points) on 16 vCPUs (AMD EPYC), summing to 88 s.", "Together these used 5.2 vCPU-hours."]}}